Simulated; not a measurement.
{"material": "amorphous Al₀.₆Si₀.₄O₁.₇ on InAlAs₂", "family": "amorphous insulators on silicon, germanium and other cubic channels", "design": {"channel": "InAlAs2", "host": "Al", "guest": "Si", "share": 0.4, "nitrogen": 0}, "what": "one cell of amorphous Al₀.₆Si₀.₄O₁.₇", "formula": "Al26O73Si17", "method": "Quenched from the melt with the learned potential PET-MAD, which also gave the vibrations, and relaxed with its cell in r²SCAN (our DFT code). The gap with vibrations is from one snapshot, so its difference from the gap at rest is noisy. A gap is at Γ. It passes over one filled level for every 20 anions, and up to as many empty ones that are spread over fewer than ten atoms. The optical permittivity is from r²SCAN in VASP.", "check_against_measurements": {"summary": "This method failed its check, against internal photoemission from one group on 12 channels and photoemission from seven groups on silicon. Between channels, a change in the insulator's conduction edge over the channel's valence edge was 0.68 eV off (root mean square), where 0.5 was allowed and predicting no change gives 0.70. A change of insulator was 0.69 eV off for electrons, against 0.64, and 0.87 for holes, against 0.92. Without silica, both were about twice as far off as predicting no change. Against internal photoemission, the conduction edges of insulators other than silica lay 0.5 eV too low on silicon, on average, and 0.5 eV too high on germanium. Barriers for holes were 0.7 eV too high on average, and Al₂O₃'s and HfO₂'s on silicon 0.9 to 2.3 eV too high. Nine of the alloy channels weren't compared, SiGe among them. The channel's gap, which the barrier for electrons subtracts, is unchecked, as are the density, the permittivity and the bonds.", "properties": {}}, "caveats": ["By our own rule, a cell is partly crystallised if its cations' strongest Bragg peak is over half a perfect crystal's. Glassy ones have 0.15 to 0.4 of it, and some lie between.", "The hybrid's gaps of these glasses can miss those of real films by about 2 eV either way. Silica's is 9.9 eV against a measured 8.9 (Afanas'ev and Stesmans, 2000)."], "quench_ps": 13.8, "partly_crystallised": false, "density_g_cm3": 2.517, "optical_permittivity_zz": 2.374, "gap_ev": {"r2scan": 4.791, "hse06": 5.903, "dielectric_dependent_pbe0": 8.409, "dielectric_dependent_pbe0_with_vibrations": 8.088}, "cations": {"Al": {"anions_around": 4.192, "median_bond_angstrom": 1.792}, "Si": {"anions_around": 4.0, "median_bond_angstrom": 1.613}}, "largest_force_left_ev_angstrom": 0.032, "structure_from_learned_potential": {"lattice_angstrom": [[11.629, 0.0, 0.0], [0.0, 11.629, 0.0], [0.0, 0.0, 11.629]], "sites_fractional": [["O", 0.1148, 0.052, 0.1271], ["Al", 0.4734, 0.3662, 0.2246], ["O", 0.4308, 0.2607, 0.9674], ["O", 0.6558, 0.1383, 0.6825], ["Al", 0.0564, 0.2648, 0.93], ["O", 0.8682, 0.007, 0.1023], ["Si", 0.9424, 0.8797, 0.3896], ["Si", 0.1067, 0.6533, 0.7826], ["Si", 0.698, 0.4715, 0.5937], ["O", 0.2873, 0.34, 0.7643], ["O", 0.0211, 0.409, 0.9057], ["Al", 0.3051, 0.5923, 0.9002], ["O", 0.0487, 0.4189, 0.172], ["Si", 0.4576, 0.1701, 0.0682], ["O", 0.894, 0.0919, 0.6144], ["Si", 0.0661, 0.5549, 0.2053], ["Al", 0.2044, 0.9603, 0.3733], ["Al", 0.9093, 0.9413, 0.6501], ["O", 0.6233, 0.9829, 0.2394], ["Si", 0.147, 0.5498, 0.4549], ["O", 0.124, 0.7544, 0.6965], ["O", 0.7183, 0.3362, 0.6335], ["O", 0.5393, 0.0694, 0.0214], ["O", 0.225, 0.5756, 0.7632], ["O", 0.7075, 0.9136, 0.9689], ["Si", 0.3782, 0.8412, 0.998], ["O", 0.6467, 0.0188, 0.5072], ["O", 0.0576, 0.9458, 0.3482], ["Si", 0.8313, 0.8878, 0.0443], ["O", 0.8229, 0.5161, 0.5558], ["O", 0.616, 0.474, 0.4811], ["Si", 0.2943, 0.1327, 0.5387], ["O", 0.9654, 0.8544, 0.5309], ["O", 0.2608, 0.0948, 0.41], ["O", 0.3065, 0.4661, 0.9812], ["O", 0.148, 0.7722, 0.1331], ["O", 0.2431, 0.6323, 0.5174], ["Al", 0.8488, 0.6985, 0.2163], ["Si", 0.2448, 0.0155, 0.1227], ["O", 0.3338, 0.1185, 0.1119], ["O", 0.9476, 0.2012, 0.2521], ["Al", 0.579, 0.592, 0.8174], ["Al", 0.0449, 0.7396, 0.029], ["O", 0.9372, 0.8263, 0.9789], ["Al", 0.9254, 0.323, 0.1512], ["Al", 0.1109, 0.8571, 0.5941], ["Si", 0.718, 0.4174, 0.9247], ["O", 0.4749, 0.8604, 0.1039], ["O", 0.8323, 0.9606, 0.3804], ["O", 0.6127, 0.5052, 0.9328], ["O", 0.9351, 0.3374, 0.4654], ["Al", 0.5472, 0.0343, 0.621], ["O", 0.4546, 0.6386, 0.4396], ["O", 0.1804, 0.1424, 0.6139], ["Al", 0.0537, 0.1172, 0.6866], ["Al", 0.8623, 0.2616, 0.3616], ["O", 0.976, 0.635, 0.1325], ["O", 0.815, 0.4746, 0.8445], ["O", 0.9856, 0.5907, 0.7719], ["O", 0.4048, 0.4818, 0.5886], ["Al", 0.3129, 0.3259, 0.9075], ["Al", 0.4797, 0.8001, 0.7484], ["O", 0.2718, 0.9252, 0.0189], ["Al", 0.6049, 0.959, 0.0929], ["Al", 0.3791, 0.3407, 0.6513], ["O", 0.4256, 0.6069, 0.8035], ["O", 0.3389, 0.2694, 0.5161], ["O", 0.4071, 0.8451, 0.8681], ["O", 0.9563, 0.3851, 0.6864], ["O", 0.3957, 0.7474, 0.6332], ["O", 0.8094, 0.3611, 0.2532], ["Si", 0.4832, 0.5104, 0.4674], ["O", 0.771, 0.5755, 0.2238], ["Al", 0.2219, 0.4019, 0.1005], ["Al", 0.3042, 0.3427, 0.3799], ["O", 0.4053, 0.0725, 0.5976], ["O", 0.9183, 0.7585, 0.33], ["O", 0.8071, 0.8918, 0.7386], ["O", 0.0564, 0.9654, 0.6873], ["O", 0.1986, 0.5597, 0.1457], ["Al", 0.3599, 0.7588, 0.4792], ["O", 0.7776, 0.7995, 0.136], ["Al", 0.9764, 0.1013, 0.1377], ["Al", 0.3348, 0.6061, 0.657], ["O", 0.7542, 0.1728, 0.4136], ["Al", 0.6848, 0.8746, 0.8142], ["O", 0.0423, 0.1753, 0.8179], ["Al", 0.7558, 0.1244, 0.56], ["O", 0.1913, 0.2891, 0.0003], ["O", 0.5646, 0.9254, 0.7229], ["O", 0.3451, 0.7179, 0.243], ["O", 0.3119, 0.3571, 0.2191], ["Si", 0.9467, 0.4605, 0.8039], ["O", 0.4326, 0.8646, 0.4003], ["O", 0.0895, 0.5977, 0.3336], ["Si", 0.6382, 0.2709, 0.7305], ["O", 0.2231, 0.8609, 0.4913], ["O", 0.5116, 0.2315, 0.1812], ["O", 0.0417, 0.5327, 0.5418], ["O", 0.1313, 0.6766, 0.92], ["Si", 0.2574, 0.6915, 0.1442], ["O", 0.7744, 0.4042, 0.0564], ["O", 0.1948, 0.4265, 0.4207], ["Al", 0.4142, 0.855, 0.2564], ["O", 0.4418, 0.4115, 0.3725], ["O", 0.6837, 0.2963, 0.8604], ["Al", 0.6994, 0.0224, 0.3612], ["O", 0.5085, 0.3009, 0.7081], ["O", 0.6092, 0.7401, 0.8144], ["O", 0.3344, 0.7008, 0.0199], ["Si", 0.9398, 0.4389, 0.5581], ["O", 0.5892, 0.4507, 0.193], ["O", 0.6331, 0.541, 0.6905], ["Si", 0.7245, 0.4547, 0.185], ["O", 0.962, 0.2258, 0.0431], ["O", 0.2839, 0.9428, 0.2401]]}, "structure_after_r2scan": {"lattice_angstrom": [[11.327, -0.254, -0.444], [-0.254, 12.121, -0.059], [-0.444, -0.059, 11.298]], "sites_fractional": [["O", 0.121, 0.0574, 0.1298], ["Al", 0.4748, 0.3588, 0.2279], ["O", 0.4457, 0.2761, 0.997], ["O", 0.6743, 0.1716, 0.6616], ["Al", 0.0619, 0.2621, 0.9262], ["O", 0.8663, 0.0094, 0.1272], ["Si", 0.9377, 0.87, 0.3859], ["Si", 0.1043, 0.654, 0.7817], ["Si", 0.6874, 0.5082, 0.5848], ["O", 0.2972, 0.3668, 0.7752], ["O", 0.0411, 0.4015, 0.896], ["Al", 0.3367, 0.5827, 0.9097], ["O", 0.0543, 0.424, 0.1575], ["Si", 0.4697, 0.1733, 0.0844], ["O", 0.9104, 0.0827, 0.6056], ["Si", 0.0675, 0.5548, 0.2049], ["Al", 0.2029, 0.955, 0.3662], ["Al", 0.9172, 0.9402, 0.6486], ["O", 0.5858, 0.9518, 0.2425], ["Si", 0.1267, 0.5094, 0.462], ["O", 0.1214, 0.7537, 0.6972], ["O", 0.6533, 0.378, 0.6082], ["O", 0.5714, 0.0969, 0.0421], ["O", 0.2328, 0.5952, 0.7888], ["O", 0.7065, 0.9217, 0.9764], ["Si", 0.3524, 0.8428, 0.9737], ["O", 0.6619, 0.0168, 0.5189], ["O", 0.0489, 0.9464, 0.3462], ["Si", 0.8308, 0.8922, 0.0639], ["O", 0.8146, 0.5008, 0.5303], ["O", 0.5988, 0.5582, 0.4819], ["Si", 0.3021, 0.1357, 0.5395], ["O", 0.9636, 0.8518, 0.5318], ["O", 0.2532, 0.0867, 0.4125], ["O", 0.3211, 0.4703, 0.0013], ["O", 0.1525, 0.7675, 0.1447], ["O", 0.2007, 0.5874, 0.5571], ["Al", 0.8503, 0.69, 0.2143], ["Si", 0.2465, 0.0092, 0.1135], ["O", 0.3464, 0.0991, 0.0848], ["O", 0.9544, 0.2097, 0.2519], ["Al", 0.599, 0.6126, 0.8197], ["Al", 0.0348, 0.7438, 0.0358], ["O", 0.9367, 0.8432, 0.9975], ["Al", 0.9266, 0.3244, 0.1437], ["Al", 0.1171, 0.8528, 0.5948], ["Si", 0.7379, 0.44, 0.9231], ["O", 0.4659, 0.8764, 0.0642], ["O", 0.8124, 0.9235, 0.3703], ["O", 0.6386, 0.527, 0.9383], ["O", 0.8529, 0.2795, 0.498], ["Al", 0.5641, 0.0482, 0.6252], ["O", 0.3845, 0.6309, 0.4244], ["O", 0.1978, 0.15, 0.6242], ["Al", 0.0686, 0.1089, 0.6852], ["Al", 0.8444, 0.2402, 0.3452], ["O", 0.9729, 0.6321, 0.1301], ["O", 0.8486, 0.5057, 0.8734], ["O", 0.0059, 0.5626, 0.7301], ["O", 0.4075, 0.4846, 0.5929], ["Al", 0.3255, 0.3352, 0.9221], ["Al", 0.4765, 0.8171, 0.7435], ["O", 0.2438, 0.9156, 0.0065], ["Al", 0.595, 0.9638, 0.0814], ["Al", 0.3793, 0.3473, 0.6572], ["O", 0.4433, 0.5939, 0.8058], ["O", 0.3429, 0.2696, 0.515], ["O", 0.3706, 0.8427, 0.8381], ["O", 0.9036, 0.3709, 0.6998], ["O", 0.3978, 0.7359, 0.6303], ["O", 0.8169, 0.36, 0.2606], ["Si", 0.4592, 0.5286, 0.4639], ["O", 0.7731, 0.5684, 0.2265], ["Al", 0.2185, 0.4092, 0.1042], ["Al", 0.311, 0.3399, 0.3772], ["O", 0.4187, 0.0777, 0.5936], ["O", 0.9346, 0.7494, 0.3296], ["O", 0.8171, 0.8989, 0.7439], ["O", 0.0758, 0.9638, 0.6855], ["O", 0.2073, 0.5684, 0.1614], ["Al", 0.363, 0.7678, 0.4769], ["O", 0.7763, 0.7942, 0.1408], ["Al", 0.9821, 0.1081, 0.14], ["Al", 0.3274, 0.5992, 0.6645], ["O", 0.7466, 0.1353, 0.3765], ["Al", 0.6944, 0.8848, 0.8178], ["O", 0.0508, 0.1689, 0.816], ["Al", 0.7757, 0.1376, 0.544], ["O", 0.2013, 0.2926, 0.0041], ["O", 0.5681, 0.942, 0.7321], ["O", 0.378, 0.74, 0.2267], ["O", 0.3131, 0.3503, 0.2178], ["Si", 0.9546, 0.4599, 0.8025], ["O", 0.4513, 0.8661, 0.4148], ["O", 0.066, 0.5728, 0.3443], ["Si", 0.6333, 0.2917, 0.7143], ["O", 0.2244, 0.8494, 0.4834], ["O", 0.5039, 0.2211, 0.2187], ["O", 0.0239, 0.4327, 0.5148], ["O", 0.0833, 0.6796, 0.9165], ["Si", 0.2673, 0.6974, 0.145], ["O", 0.7886, 0.4013, 0.0602], ["O", 0.2016, 0.4202, 0.4018], ["Al", 0.4414, 0.8754, 0.2617], ["O", 0.4517, 0.4166, 0.3783], ["O", 0.7016, 0.3308, 0.8412], ["Al", 0.6869, 0.9954, 0.3663], ["O", 0.4955, 0.2785, 0.7245], ["O", 0.6057, 0.7588, 0.8184], ["O", 0.3208, 0.7044, 0.0067], ["Si", 0.8993, 0.3989, 0.5606], ["O", 0.5925, 0.4329, 0.1821], ["O", 0.6779, 0.577, 0.7027], ["Si", 0.731, 0.4482, 0.1866], ["O", 0.9645, 0.2254, 0.0384], ["O", 0.2953, 0.947, 0.2389]]}, "run_times": ["r²SCAN and HSE06 on the channel's crystal in our DFT code (8 atoms): 322 s on 16 vCPUs (Intel Xeon).", "melt, quench and vibrations of the glass with PET-MAD, 6 runs (116 atoms): 2,317 to 2,415 s each on 4 vCPUs (AMD EPYC).", "r²SCAN relaxation of the glass in our DFT code, 6 runs (116 atoms): 118 to 211 s each on 16 vCPUs (AMD EPYC, Intel Xeon).", "levels of the glass in our DFT code, once with HSE06 and twice with dielectric-dependent PBE0, 6 runs (116 atoms): 167 to 314 s each on 16 vCPUs (AMD EPYC, Intel Xeon).", "melt and quench of the insulator on the channel with PET-MAD, 10 runs (262 atoms): 750 to 1,568 s each on 16 vCPUs (AMD EPYC, Intel Xeon).", "r²SCAN relaxation of the stack in our DFT code, 10 runs (262 atoms): 195 to 377 s each on 16 vCPUs (AMD EPYC, Intel Xeon)."]}